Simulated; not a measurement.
{"formula": "Mg2Si2AsP3", "space_group": "C2", "property": "Seebeck coefficient against doping and temperature", "of": {"carriers": "holes"}, "method": {"name": "Boltzmann equation at a constant relaxation time, on r²SCAN's bands with spin–orbit coupling", "program": "The DFT code and BoltzTraP2 26.3.1"}, "notes": ["BoltzTraP2 interpolated the bands from 492 k-points that symmetry leaves distinct, and misses further points near the edges by about 1 meV.", "Each mass is that of one parabolic band with as many holes and the same conductivity or Seebeck coefficient.", "The values without an axis are for grains of all orientations side by side. In so low a symmetry the axes are the conductivity's principal ones, which are found anew at each doping and temperature.", "While one sign of carrier conducts, the coefficient depends on how the relaxation time changes with energy, and not on its length. The second set of values has scattering in proportion to the density of states, which in doped crystals missed measurements by more, nearly always falling short, and sometimes had the wrong sign.", "The highest power factor is sought among the dopings of 10¹⁷ to 10²¹ per cm³ that give the coefficient the carriers' own sign, and leave the Fermi level within 0.5 eV of the gap.", "Doping only moves the Fermi level in the static crystal's bands, which is crude at 10²¹ per cm³. Phonon drag and polarons are left out, and whether the crystal can be so doped or so heated isn't calculated.", "The remaining notes are on the crystal's structure and ground state.", "The gap in r²SCAN is typically 20 to 30% too narrow, by our tests."], "caution": "Some of these results are doubtful; see the notes after them.", "structure": {"cell": {"a": 11.771, "b": 5.752, "c": 5.788, "beta": 118.86}, "sites": [["Mg", "4c", 0.129, 0, 0.8723], ["Si", "4c", 0.127, 0.512, 0.3821], ["As", "2a", 0, 0.2937, 0], ["P", "2b", 0, 0.7171, 0.5], ["P", "4c", 0.2502, 0.2594, 0.7063]], "relaxed_in": "r²SCAN", "starting_structure": "a calculated one from the Open Quantum Materials Database"}, "values": {"net_doping_per_cm3": [1e+18, 1e+19, 1e+20, 1e+21], "seebeck_coefficient_microvolt_per_K": {"300 K": [423, 244, 155, 94], "600 K": [650, 456, 285, 143], "900 K": [742, 544, 352, 175]}, "seebeck_coefficient_with_scattering_by_density_of_states_microvolt_per_K": {"300 K": [320, 136, 14, 12], "600 K": [468, 273, 102, 18], "900 K": [572, 375, 187, 49]}, "seebeck_coefficient_by_axis_microvolt_per_K": {"best conducting": {"300 K": [401, 220, 126, 99], "600 K": [626, 435, 300, 148], "900 K": [753, 555, 362, 176]}, "second": {"300 K": [440, 260, 159, 95], "600 K": [669, 472, 264, 146], "900 K": [747, 550, 356, 178]}, "third": {"300 K": [446, 269, 188, 85], "600 K": [659, 464, 289, 134], "900 K": [724, 526, 335, 169]}}, "conductivity_over_relaxation_time_1e18_per_ohm_m_s": {"300 K": [0.055, 0.52, 4.1, 31], "600 K": [0.035, 0.35, 3.2, 25], "900 K": [0.025, 0.25, 2.4, 20]}, "conductivity_over_relaxation_time_by_axis_1e18_per_ohm_m_s": {"best conducting": {"300 K": [0.079, 0.72, 4.6, 39], "600 K": [0.039, 0.39, 3.5, 31], "900 K": [0.028, 0.28, 2.8, 24]}, "second": {"300 K": [0.045, 0.43, 3.8, 28], "600 K": [0.034, 0.34, 3.2, 24], "900 K": [0.023, 0.23, 2.3, 19]}, "third": {"300 K": [0.041, 0.4, 3.7, 25], "600 K": [0.032, 0.32, 3.0, 21], "900 K": [0.023, 0.23, 2.2, 17]}}, "undoped_seebeck_coefficient_microvolt_per_K": {"900 K": -434}, "undoped_seebeck_coefficient_with_scattering_by_density_of_states_microvolt_per_K": {"900 K": -823}, "undoped_seebeck_coefficient_by_axis_microvolt_per_K": {"best conducting": {"900 K": -379}, "second": {"900 K": -457}, "third": {"900 K": -469}}, "undoped_conductivity_over_relaxation_time_1e18_per_ohm_m_s": {"900 K": 0.00033}, "undoped_conductivity_over_relaxation_time_by_axis_1e18_per_ohm_m_s": {"best conducting": {"900 K": 0.00034}, "second": {"900 K": 0.00033}, "third": {"900 K": 0.00032}}, "undoped_carriers_of_each_sign_per_cm3": {"900 K": 3400000000000000.0}, "fermi_level_below_the_valence_band_top_eV": {"300 K": [-0.05, 0.01, 0.1, 0.22], "600 K": [-0.21, -0.09, 0.04, 0.19], "900 K": [-0.42, -0.24, -0.06, 0.14]}, "conductivity_mass_in_electron_masses": {"300 K": [0.51, 0.55, 0.7, 0.92], "600 K": [0.8, 0.81, 0.88, 1.1], "900 K": [1.1, 1.1, 1.2, 1.4]}, "seebeck_mass_in_electron_masses": {"300 K": [0.58, 0.65, 1.4, 3.4], "600 K": [1.7, 1.7, 2.1, 2.9], "900 K": [2.3, 2.3, 2.4, 2.6]}, "highest_power_factor_over_relaxation_time_1e10_W_per_m_K2_s": {"300 K": 28, "600 K": 52, "900 K": 62}, "doping_at_that_power_factor_per_cm3": {"300 K": 8e+20, "600 K": 9e+20, "900 K": 1e+21}, "seebeck_coefficient_at_that_power_factor_microvolt_per_K": {"300 K": 103, "600 K": 151, "900 K": 178}, "gap_of_these_bands_eV": 1.57}, "ground_state": {"method": "r²SCAN", "program": "dft", "energy_above_hull_meV_per_atom": 3, "magnetic_order": "none"}, "notes_on_the_results": {"notes": ["The bands have a gap of 1.57 eV, against a gap of 1.57 eV without spin–orbit coupling.", "Within 0.3 eV of their top, the valence bands have maxima at Γ (one valley), at a point near k = (0.58, 0, −0.63) (2 valleys, with one spin, 0.15 eV lower), at a point near k = (0.56, 0, −0.63) (2 valleys, with one spin, 0.18 eV lower), at a point near k = (0, 0.61, 0) (2 valleys, 0.24 eV lower) and further off at other points. Here k is in the reciprocal axes of the conventional cell. Valleys with a barrier of under 15 meV between them count as one. Where the coupling parts the spins, a valley that is named for a point may lie beside it.", "The undoped values hang on the gap, and the coefficient above all on the assumption that electrons and holes have the same relaxation time. At 900 K they hold only for a perfect crystal, since a real one's defects can outnumber so few carriers. At 900 K the coefficient can be tens of μV/K off, since the sums count no state over 18 kT from the Fermi level. At 300 and 600 K the gap is too wide for the sums to give them."], "on_the_method": {"known_error": "In our only tests with gaps over 1 eV in r²SCAN, on three oxides and TiCoSb, whose gaps reach 2.2 eV, it fell short of all 14 measured coefficients, typically by a third."}}, "run_times": {"this_property": ["r²SCAN+SOC single point with band energies, 3 runs (8 atoms, 60 k-points): from 22 s (bands at 72 k-points) to 40 s (bands at 224 k-points) on 16 vCPUs (AMD EPYC), summing to 1.7 min.", "BoltzTraP2, band interpolation and Boltzmann transport (8 atoms, 16 bands, 492 irreducible k-points): 8 s on 4 vCPUs (Intel Xeon).", "BoltzTraP2, band interpolation and search for valleys (8 atoms, 16 bands, 492 irreducible k-points): 4 s on 4 vCPUs (Intel Xeon).", "Together these used 27 vCPU-minutes."]}}